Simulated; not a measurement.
{"formula": "K4SrSi3O9", "space_group": "Ama2", "property": "infrared spectrum", "method": {"name": "r²SCAN, from the harmonic vibrations at Γ and the Born charges", "program": "dft", "known_error": "In our tests of r²SCAN on 200 measured infrared and Raman lines of 41 crystals, half of the frequencies were within 1.6% and nine in ten within 7%, soft ones worst, but no intensity was compared with a measurement."}, "notes": ["By symmetry, the optical modes are 21A2, seen in Raman spectra alone; and 26A1 + 23B1 + 29B2, seen in both Raman and infrared spectra.", "Only a few kinds of bond are examined in naming a mode's motion, so it may also stretch others.", "The lines are at their harmonic, transverse frequencies, and a negative one is imaginary. Stability away from Γ wasn't calculated. Intensities are areas, averaged over directions and for a mole of the formula as it's written. A relative one has the largest as 100, and is null where symmetry forbids the line. Brackets give the direction of the field that is absorbed. Only the main shares of the kinetic energy are given.", "The remaining notes are on the crystal's structure and ground state.", "The gap in r²SCAN is typically 20 to 30% too narrow, by our tests."], "caution": "Some of these results are doubtful; see the notes after them.", "structure": {"cell": {"a": 10.999, "b": 7.945, "c": 11.919}, "sites": [["K", "4a", 0, 0, 0], ["K", "4a", 0, 0, 0.4441], ["K", "4b", 0.25, 0.0539, 0.6566], ["K", "4b", 0.25, 0.2234, 0.9491], ["Sr", "4b", 0.25, 0.4901, 0.7099], ["Si", "4b", 0.25, 0.2758, 0.4089], ["Si", "8c", 0.0311, 0.3057, 0.2305], ["O", "4a", 0, 0, 0.6847], ["O", "4b", 0.25, 0.074, 0.4192], ["O", "4b", 0.25, 0.378, 0.524], ["O", "8c", 0.0903, 0.2802, 0.778], ["O", "8c", 0.1027, 0.2134, 0.1314], ["O", "8c", 0.1289, 0.3385, 0.3362]], "relaxed_in": "r²SCAN", "starting_structure": "a calculated one from the Materials Project"}, "values": {"infrared_active_lines": 78, "strongest_line_cm-1": null, "as_calculated_for_the_unstable_structure": {"strongest_line_cm-1": 921, "its_intensity_km_per_mol": 1070, "total_intensity_km_per_mol": 9214, "highest_polar_longitudinal_frequency_cm-1": 1075, "lines": [{"frequency_cm-1": -28, "symmetry": "A2", "relative_intensity": null, "raman_active": true, "kinetic_energy": "O 45%, K 32%, Sr 20%"}, {"frequency_cm-1": 53, "symmetry": "B1 (∥ a)", "relative_intensity": 0, "raman_active": true, "kinetic_energy": "K 57%, O 41%"}, {"frequency_cm-1": 68, "symmetry": "B1 (∥ a)", "relative_intensity": 0, "raman_active": true, "kinetic_energy": "O 54%, K 36%"}, {"frequency_cm-1": 74, "symmetry": "B1 (∥ a)", "relative_intensity": 0, "raman_active": true, "kinetic_energy": "K 55%, O 33%"}, {"frequency_cm-1": 74, "symmetry": "B2 (∥ b)", "relative_intensity": 4, "raman_active": true, "kinetic_energy": "K 63%, O 17%"}, {"frequency_cm-1": 74, "symmetry": "A1 (∥ c)", "relative_intensity": 0, "raman_active": true, "kinetic_energy": "K 47%, O 28%, Sr 21%"}, {"frequency_cm-1": 87, "symmetry": "B2 (∥ b)", "relative_intensity": 1, "raman_active": true, "kinetic_energy": "K 79%"}, {"frequency_cm-1": 89, "symmetry": "A1 (∥ c)", "relative_intensity": 0, "raman_active": true, "kinetic_energy": "K 65%, O 24%"}, {"frequency_cm-1": 94, "symmetry": "A1 (∥ c)", "relative_intensity": 0, "raman_active": true, "kinetic_energy": "K 53%, Sr 28%, O 18%"}, {"frequency_cm-1": 99, "symmetry": "A2", "relative_intensity": null, "raman_active": true, "kinetic_energy": "K 65%, O 23%"}, {"frequency_cm-1": 103, "symmetry": "B2 (∥ b)", "relative_intensity": 0, "raman_active": true, "kinetic_energy": "K 56%, Sr 27%"}, {"frequency_cm-1": 108, "symmetry": "B2 (∥ b)", "relative_intensity": 5, "raman_active": true, "kinetic_energy": "K 64%, O 27%"}, {"frequency_cm-1": 110, "symmetry": "A2", "relative_intensity": null, "raman_active": true, "kinetic_energy": "O 70%, K 21%"}, {"frequency_cm-1": 111, "symmetry": "B2 (∥ b)", "relative_intensity": 0, "raman_active": true, "kinetic_energy": "K 88%"}, {"frequency_cm-1": 115, "symmetry": "B1 (∥ a)", "relative_intensity": 0, "raman_active": true, "kinetic_energy": "O 54%, K 18%"}, {"frequency_cm-1": 116, "symmetry": "A1 (∥ c)", "relative_intensity": 0, "raman_active": true, "kinetic_energy": "K 90%"}, {"frequency_cm-1": 121, "symmetry": "B2 (∥ b)", "relative_intensity": 0, "raman_active": true, "kinetic_energy": "K 60%, Sr 22%, O 15%"}, {"frequency_cm-1": 123, "symmetry": "A1 (∥ c)", "relative_intensity": 4, "raman_active": true, "kinetic_energy": "K 67%, O 19%"}, {"frequency_cm-1": 126, "symmetry": "B1 (∥ a)", "relative_intensity": 0, "raman_active": true, "kinetic_energy": "K 59%, O 21%"}, {"frequency_cm-1": 127, "symmetry": "A2", "relative_intensity": null, "raman_active": true, "kinetic_energy": "O 60%, Sr 19%, Si 17%"}, {"frequency_cm-1": 130, "symmetry": "A1 (∥ c)", "relative_intensity": 0, "raman_active": true, "kinetic_energy": "K 36%, O 35%, Sr 18%"}, {"frequency_cm-1": 133, "symmetry": "A1 (∥ c)", "relative_intensity": 1, "raman_active": true, "kinetic_energy": "K 82%"}, {"frequency_cm-1": 135, "symmetry": "A2", "relative_intensity": null, "raman_active": true, "kinetic_energy": "O 48%, K 36%, Si 16%"}, {"frequency_cm-1": 137, "symmetry": "B2 (∥ b)", "relative_intensity": 4, "raman_active": true, "kinetic_energy": "O 42%, K 40%"}, {"frequency_cm-1": 138, "symmetry": "B1 (∥ a)", "relative_intensity": 6, "raman_active": true, "kinetic_energy": "K 57%, O 21%, Sr 15%"}, {"frequency_cm-1": 140, "symmetry": "A2", "relative_intensity": null, "raman_active": true, "kinetic_energy": "K 51%, O 24%, Sr 21%"}, {"frequency_cm-1": 140, "symmetry": "B1 (∥ a)", "relative_intensity": 2, "raman_active": true, "kinetic_energy": "K 38%, O 36%, Sr 18%"}, {"frequency_cm-1": 143, "symmetry": "B2 (∥ b)", "relative_intensity": 3, "raman_active": true, "kinetic_energy": "K 71%, O 16%"}, {"frequency_cm-1": 149, "symmetry": "B1 (∥ a)", "relative_intensity": 4, "raman_active": true, "kinetic_energy": "K 53%, O 36%"}, {"frequency_cm-1": 151, "symmetry": "B2 (∥ b)", "relative_intensity": 0, "raman_active": true, "kinetic_energy": "K 82%, O 17%"}, {"frequency_cm-1": 153, "symmetry": "A2", "relative_intensity": null, "raman_active": true, "kinetic_energy": "K 61%, O 18%, Sr 17%"}, {"frequency_cm-1": 154, "symmetry": "A1 (∥ c)", "relative_intensity": 14, "raman_active": true, "kinetic_energy": "O 49%, Sr 32%"}, {"frequency_cm-1": 159, "symmetry": "B2 (∥ b)", "relative_intensity": 11, "raman_active": true, "kinetic_energy": "O 42%, K 42%"}, {"frequency_cm-1": 167, "symmetry": "A2", "relative_intensity": null, "raman_active": true, "kinetic_energy": "K 72%, Sr 15%"}, {"frequency_cm-1": 171, "symmetry": "B1 (∥ a)", "relative_intensity": 0, "raman_active": true, "kinetic_energy": "K 72%, O 23%"}, {"frequency_cm-1": 179, "symmetry": "A1 (∥ c)", "relative_intensity": 4, "raman_active": true, "kinetic_energy": "K 62%, Sr 22%"}, {"frequency_cm-1": 179, "symmetry": "B2 (∥ b)", "relative_intensity": 0, "raman_active": true, "kinetic_energy": "O 66%, K 18%, Si 16%"}, {"frequency_cm-1": 181, "symmetry": "B1 (∥ a)", "relative_intensity": 22, "raman_active": true, "kinetic_energy": "K 55%, O 33%"}, {"frequency_cm-1": 189, "symmetry": "B2 (∥ b)", "relative_intensity": 9, "raman_active": true, "kinetic_energy": "O 36%, K 33%, Sr 29%"}, {"frequency_cm-1": 189, "symmetry": "A1 (∥ c)", "relative_intensity": 6, "raman_active": true, "kinetic_energy": "O 55%, K 27%"}, {"frequency_cm-1": 196, "symmetry": "B2 (∥ b)", "relative_intensity": 2, "raman_active": true, "kinetic_energy": "K 38%, O 32%, Sr 27%"}, {"frequency_cm-1": 201, "symmetry": "B1 (∥ a)", "relative_intensity": 6, "raman_active": true, "kinetic_energy": "K 51%, O 43%"}, {"frequency_cm-1": 202, "symmetry": "A2", "relative_intensity": null, "raman_active": true, "kinetic_energy": "O 50%, K 47%"}, {"frequency_cm-1": 210, "symmetry": "A1 (∥ c)", "relative_intensity": 13, "raman_active": true, "kinetic_energy": "O 54%, Sr 19%, K 16%"}, {"frequency_cm-1": 221, "symmetry": "B2 (∥ b)", "relative_intensity": 3, "raman_active": true, "kinetic_energy": "O 53%, Si 22%, K 17%"}, {"frequency_cm-1": 241, "symmetry": "B1 (∥ a)", "relative_intensity": 0, "raman_active": true, "kinetic_energy": "O 80%"}, {"frequency_cm-1": 252, "symmetry": "B2 (∥ b)", "relative_intensity": 3, "raman_active": true, "kinetic_energy": "O 79%"}, {"frequency_cm-1": 259, "symmetry": "A2", "relative_intensity": null, "raman_active": true, "kinetic_energy": "O 78%, Si 16%"}, {"frequency_cm-1": 259, "symmetry": "A1 (∥ c)", "relative_intensity": 1, "raman_active": true, "kinetic_energy": "O 84%"}, {"frequency_cm-1": 274, "symmetry": "B2 (∥ b)", "relative_intensity": 0, "raman_active": true, "kinetic_energy": "O 75%, Si 16%"}, {"frequency_cm-1": 274, "symmetry": "A2", "relative_intensity": null, "raman_active": true, "kinetic_energy": "O 93%"}, {"frequency_cm-1": 279, "symmetry": "B1 (∥ a)", "relative_intensity": 0, "raman_active": true, "kinetic_energy": "O 89%"}, {"frequency_cm-1": 290, "symmetry": "A1 (∥ c)", "relative_intensity": 2, "raman_active": true, "kinetic_energy": "O 76%, Si 17%"}, {"frequency_cm-1": 306, "symmetry": "A2", "relative_intensity": null, "raman_active": true, "kinetic_energy": "O 88%"}, {"frequency_cm-1": 321, "symmetry": "A1 (∥ c)", "relative_intensity": 0, "raman_active": true, "kinetic_energy": "O 88%"}, {"frequency_cm-1": 339, "symmetry": "B1 (∥ a)", "relative_intensity": 0, "raman_active": true, "kinetic_energy": "O 94%"}, {"frequency_cm-1": 342, "symmetry": "B2 (∥ b)", "relative_intensity": 2, "raman_active": true, "kinetic_energy": "O 90%"}, {"frequency_cm-1": 354, "symmetry": "A1 (∥ c)", "relative_intensity": 0, "raman_active": true, "kinetic_energy": "O 85%"}, {"frequency_cm-1": 358, "symmetry": "A2", "relative_intensity": null, "raman_active": true, "kinetic_energy": "O 90%"}, {"frequency_cm-1": 376, "symmetry": "B2 (∥ b)", "relative_intensity": 0, "raman_active": true, "kinetic_energy": "O 88%"}, {"frequency_cm-1": 385, "symmetry": "B1 (∥ a)", "relative_intensity": 0, "raman_active": true, "kinetic_energy": "O 91%"}, {"frequency_cm-1": 394, "symmetry": "A2", "relative_intensity": null, "raman_active": true, "kinetic_energy": "O 92%"}, {"frequency_cm-1": 413, "symmetry": "A1 (∥ c)", "relative_intensity": 4, "raman_active": true, "kinetic_energy": "O 92%"}, {"frequency_cm-1": 421, "symmetry": "B2 (∥ b)", "relative_intensity": 20, "raman_active": true, "kinetic_energy": "O 63%, Si 36%"}, {"frequency_cm-1": 428, "symmetry": "B1 (∥ a)", "relative_intensity": 34, "raman_active": true, "kinetic_energy": "O 54%, Si 45%"}, {"frequency_cm-1": 437, "symmetry": "A1 (∥ c)", "relative_intensity": 9, "raman_active": true, "kinetic_energy": "O 69%, Si 30%"}, {"frequency_cm-1": 460, "symmetry": "B1 (∥ a)", "relative_intensity": 12, "raman_active": true, "kinetic_energy": "O 71%, Si 29%"}, {"frequency_cm-1": 465, "symmetry": "A1 (∥ c)", "relative_intensity": 14, "raman_active": true, "kinetic_energy": "O 67%, Si 32%"}, {"frequency_cm-1": 469, "symmetry": "A2", "relative_intensity": null, "raman_active": true, "kinetic_energy": "O 71%, Si 28%"}, {"frequency_cm-1": 480, "symmetry": "B2 (∥ b)", "relative_intensity": 9, "raman_active": true, "kinetic_energy": "O 66%, Si 33%"}, {"frequency_cm-1": 486, "symmetry": "B1 (∥ a)", "relative_intensity": 21, "raman_active": true, "kinetic_energy": "O 75%, Si 24%"}, {"frequency_cm-1": 495, "symmetry": "B2 (∥ b)", "relative_intensity": 4, "raman_active": true, "kinetic_energy": "O 74%, Si 25%"}, {"frequency_cm-1": 505, "symmetry": "A2", "relative_intensity": null, "raman_active": true, "kinetic_energy": "O 71%, Si 28%"}, {"frequency_cm-1": 524, "symmetry": "B2 (∥ b)", "relative_intensity": 12, "raman_active": true, "kinetic_energy": "O 82%, Si 17%"}, {"frequency_cm-1": 529, "symmetry": "A1 (∥ c)", "relative_intensity": 10, "raman_active": true, "kinetic_energy": "O 74%, Si 25%"}, {"frequency_cm-1": 584, "symmetry": "A1 (∥ c)", "relative_intensity": 0, "raman_active": true, "kinetic_energy": "O 59%, Si 40%"}, {"frequency_cm-1": 599, "symmetry": "B2 (∥ b)", "relative_intensity": 0, "raman_active": true, "kinetic_energy": "Si 54%, O 46%"}, {"frequency_cm-1": 605, "symmetry": "A2", "relative_intensity": null, "raman_active": true, "kinetic_energy": "Si 52%, O 48%"}, {"frequency_cm-1": 661, "symmetry": "B1 (∥ a)", "relative_intensity": 2, "raman_active": true, "kinetic_energy": "Si 71%, O 28%"}, {"frequency_cm-1": 673, "symmetry": "A1 (∥ c)", "relative_intensity": 23, "raman_active": true, "kinetic_energy": "Si 66%, O 34%"}, {"frequency_cm-1": 705, "symmetry": "A2", "relative_intensity": null, "raman_active": true, "kinetic_energy": "Si 79%, O 21%", "motion": "stretches Si–O"}, {"frequency_cm-1": 898, "symmetry": "B1 (∥ a)", "relative_intensity": 89, "raman_active": true, "kinetic_energy": "O 82%, Si 18%", "motion": "stretches Si–O"}, {"frequency_cm-1": 899, "symmetry": "B2 (∥ b)", "relative_intensity": 33, "raman_active": true, "kinetic_energy": "O 81%, Si 19%", "motion": "stretches Si–O"}, {"frequency_cm-1": 906, "symmetry": "B1 (∥ a)", "relative_intensity": 1, "raman_active": true, "kinetic_energy": "O 70%, Si 29%", "motion": "stretches Si–O"}, {"frequency_cm-1": 911, "symmetry": "A1 (∥ c)", "relative_intensity": 30, "raman_active": true, "kinetic_energy": "O 68%, Si 32%", "motion": "stretches Si–O"}, {"frequency_cm-1": 918, "symmetry": "A2", "relative_intensity": null, "raman_active": true, "kinetic_energy": "O 68%, Si 32%", "motion": "stretches Si–O"}, {"frequency_cm-1": 921, "symmetry": "B2 (∥ b)", "relative_intensity": 100, "raman_active": true, "kinetic_energy": "O 69%, Si 31%", "motion": "stretches Si–O"}, {"frequency_cm-1": 962, "symmetry": "B2 (∥ b)", "relative_intensity": 0, "raman_active": true, "kinetic_energy": "O 78%, Si 22%", "motion": "stretches Si–O"}, {"frequency_cm-1": 972, "symmetry": "A1 (∥ c)", "relative_intensity": 5, "raman_active": true, "kinetic_energy": "O 67%, Si 33%", "motion": "stretches Si–O"}, {"frequency_cm-1": 982, "symmetry": "B1 (∥ a)", "relative_intensity": 9, "raman_active": true, "kinetic_energy": "O 85%", "motion": "stretches Si–O"}, {"frequency_cm-1": 985, "symmetry": "A2", "relative_intensity": null, "raman_active": true, "kinetic_energy": "O 79%, Si 21%", "motion": "stretches Si–O"}, {"frequency_cm-1": 993, "symmetry": "A1 (∥ c)", "relative_intensity": 69, "raman_active": true, "kinetic_energy": "O 85%, Si 15%", "motion": "stretches Si–O"}, {"frequency_cm-1": 1001, "symmetry": "B2 (∥ b)", "relative_intensity": 20, "raman_active": true, "kinetic_energy": "O 81%, Si 19%", "motion": "stretches Si–O"}, {"frequency_cm-1": 1016, "symmetry": "B1 (∥ a)", "relative_intensity": 91, "raman_active": true, "kinetic_energy": "O 53%, Si 47%", "motion": "stretches Si–O"}, {"frequency_cm-1": 1019, "symmetry": "A2", "relative_intensity": null, "raman_active": true, "kinetic_energy": "O 53%, Si 47%", "motion": "stretches Si–O"}, {"frequency_cm-1": 1022, "symmetry": "A1 (∥ c)", "relative_intensity": 64, "raman_active": true, "kinetic_energy": "O 55%, Si 45%", "motion": "stretches Si–O"}, {"frequency_cm-1": 1027, "symmetry": "B2 (∥ b)", "relative_intensity": 35, "raman_active": true, "kinetic_energy": "O 58%, Si 42%", "motion": "stretches Si–O"}, {"frequency_cm-1": 1033, "symmetry": "A1 (∥ c)", "relative_intensity": 0, "raman_active": true, "kinetic_energy": "O 56%, Si 44%", "motion": "stretches Si–O"}, {"frequency_cm-1": 1070, "symmetry": "B2 (∥ b)", "relative_intensity": 0, "raman_active": true, "kinetic_energy": "O 55%, Si 45%", "motion": "stretches Si–O"}]}}, "ground_state": {"method": "r²SCAN", "program": "dft", "energy_above_hull_meV_per_atom": 0, "magnetic_order": "none"}, "notes_on_the_results": {"notes": ["The second strongest line, at 1016 cm⁻¹, is 91% as strong as the strongest, so a small error could make them change places. No line or strength counts as a value, since the structure is unstable.", "The Born charges, as means over directions and each element's atoms, are 1.17 for K, 2.45 for Sr, 2.97 for Si and −1.78 for O. A line's dipole needn't follow from the mean Born charges, since their principal values run from −3.05 to −1.13 for O.", "An imaginary frequency means that in r²SCAN the crystal would distort along that vibration. Moving the atoms along the vibration at 28i cm⁻¹ would lower the space group to C2."]}, "run_times": {"this_property": ["r²SCAN DFPT Γ-point phonons, permittivity and Born charges with their ground state (34 atoms, 24 k-points, further k-points of its own for the field's response): 2.9 min on 16 vCPUs (Intel Xeon)."]}}